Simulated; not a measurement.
{"formula": "MgPtP", "space_group": "Pmc2_1", "property": "optical response and colour of a metal", "method": {"name": "r²SCAN", "program": "dft", "known_error": "In our tests on 21 metals, its reflectance near 633 nm missed the measured one by 4 percentage points in the median, but by 19 to 28 in copper, TiN and AuAl₂, and in an earlier test by 38 in VN."}, "notes": ["The spectrum is that of independent particles, without local fields or spin–orbit coupling. The free electrons' damping isn't calculated, but taken as 0.1 eV. The transitions between bands are smeared by 0.1 eV, and their lifetimes, which would smooth peaks and dips, are left out.", "A reflectance is a flat surface's at normal incidence, and the colour is that of its mirror reflection in daylight. They and ε are means over polarisations. The film is free-standing and has that mean ε, and the sunlight is AM1.5G. The sphere is far smaller than the wavelength, and a value for a range is a mean over photon energy.", "The lowest plasmon is taken as the first energy at which ε₁ rises through zero with an ε₂ under 2, or under 5 if that zero is sharp. The strongest peak of energy loss can lie far higher. Over 8 eV ε₁ often grazes zero, so the plasmon can be many eV wide, and another zero could have counted. Its energy hasn't been tested against measurement."], "values": {"unscreened_plasma_energy_of_free_electrons_eV": 2.57, "least_unscreened_plasma_energy_over_polarisations_eV": 1.61, "polarisation_of_plasmon_and_onset": "along a", "lowest_plasmon_eV": 17.06, "interband_onset_eV": null, "reflectance_percent": {"450 nm": 43, "550 nm": 43, "633 nm": 43, "650 nm": 42}, "permittivity_at_633_nm": {"ε1": 20, "ε2": 17}, "interband_ε2": {"0.5 eV": 8.9, "0.75 eV": 3.7, "1 eV": 3.5, "1.25 eV": 4.3, "1.5 eV": 6.6, "2 eV": 19, "3 eV": 13, "5 eV": 8.2}, "colour_CIELAB": {"L*": 72, "a*": 1, "b*": 1, "C*": 1}, "sunlight_absorbed_by_an_opaque_piece_percent": 57, "daylight_through_a_10_nm_film_percent": 23, "width_of_hyperbolic_range_eV": 0.69, "absorption_of_a_small_sphere_in_water_um2_per_um3": {"400 to 700 nm": 8.5, "700 to 1350 nm": 6.2}, "mean_interband_ε2_from_800_to_2500_nm": 4.8}, "structure": {"cell": {"a": 3.933, "b": 8.259, "c": 6.287}, "sites": [["Mg", "2a", 0, 0.0829, 0], ["Mg", "2a", 0, 0.361, 0.4299], ["Pt", "2b", 0.5, 0.1593, 0.6853], ["Pt", "2b", 0.5, 0.3222, 0.0701], ["P", "2b", 0.5, 0.109, 0.3161], ["P", "2b", 0.5, 0.4337, 0.7364]], "relaxed_in": "r²SCAN", "starting_structure": "a guess, made by putting other elements into another crystal's structure, and relaxing or resizing it with learned potentials"}, "ground_state": {"method": "r²SCAN", "program": "dft", "energy_above_hull_meV_per_atom": 54, "magnetic_order": "none"}, "notes_on_the_results": {"notes": ["The free electrons' plasma energy is 2.57 eV (3.7 along a, 1.9 along b and 1.6 along c). The plasmon is given for light polarised along a, where the crystal conducts best. That polarisation's ε₁ first rises through zero at 1.28 eV, but with an ε₂ of 2.1 that is too damped to count as a plasmon. With such a loss a zero counts only if its width is under a fifth of its energy, and this one's width is 0.27 eV, which depends on the assumed damping. The lowest zero that is sharp, or has little loss, is the plasmon at 17.06 eV.", "Up to 8 eV, the mean ε₂ of the transitions between bands has local peaks of 21 at 2.1 eV and 18 at 3.3 eV. For light polarised along a, the ε₂ of the transitions between bands is already over 1 at 0.3 eV, the lowest energy that is looked at, so no onset is given. A clear window, in which it stays under 1 just above the plasmon, is looked for only where the plasmon lies under 5 eV.", "At 633 nm, by axis, ε is 6.4 + 2.6i along a, 25 + 23i along b and 28 + 26i along c. Depending on the polarisation, it reflects 21% along a, 53% along b and 55% along c, a contrast of 34 points.", "Between 0.5 and 5 eV, a small sphere of it in water absorbs with its most prominent peak at 1.12 eV, where its cross-section for each volume is 13 μm² per μm³ and ε is −2.9 + 3.0i for the polarisation that absorbs most. By 5 eV that cross-section has risen further, to 52. The sphere's plasmon needs ε₁ near −3.5 and a small ε₂.", "From 0.41 eV to 1.10 eV the crystal is hyperbolic: ε₁ is negative for one polarisation and positive for another, and in both larger in size than ε₂. The loss matters least at 0.56 eV, where ε is −33 + 10i along a, 5.5 + 21i along b and 12 + 3.6i along c. Its lower end is set by the positive ε₁, and just beyond it ε is 5.2 + 5.7i along c. Its upper end is set by the negative ε₁, and just beyond it ε is −3.0 + 3.1i along a."]}, "run_times": {"this_property": ["r²SCAN single point with independent-particle optics (12 atoms, 320 k-points, 160-point k-mesh for the optics, 149 bands, k·p interpolation between the k-points): 4.2 min on 4 vCPUs (Intel Xeon)."]}}